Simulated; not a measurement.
{"formula": "Rb2LiAlAs2", "space_group": "Ibam", "property": "Bader charges", "method": {"name": "r²SCAN+rVV10, with Bader's analysis of the density", "program": "our DFT code", "known_error": "In our tests on over 100 crystals, our DFT code's and VASP's mean charges of an element differed by 0.01 e in the median, and by about 0.3 e at most, in perchlorates, where our DFT code's match a calculation with all the electrons."}, "notes": ["A Bader charge is not an oxidation state: in a salt it's usually smaller, and in an alloy it also counts how the atoms share the space.", "Our own script averages the atoms' charges, and gives any maximum of the density on a bond between two like atoms of a non-metal or metalloid to those atoms.", "The remaining notes are on the crystal's structure and ground state.", "The gap in r²SCAN+rVV10 is typically 20 to 30% too narrow, by our tests."], "structure": {"cell": {"a": 6.391, "b": 15.625, "c": 6.325}, "sites": [["Rb", "8j", 0.2265, 0.1746, 0], ["Li", "4a", 0, 0, 0.25], ["Al", "4b", 0.5, 0, 0.25], ["As", "8j", 0.2222, 0.4135, 0]], "relaxed_in": "r²SCAN+rVV10", "starting_structure": "a calculated one, made by putting other elements into a structure from the Materials Project or the Crystallography Open Database and relaxing it with the learned potential PET-OMat"}, "values": {"mean_charges_e": {"Rb": 0.72, "Li": 0.87, "Al": 1.97, "As": -2.14}, "mean_basin_volumes_Å3": {"Rb": 29.2, "Li": 4.0, "Al": 7.7, "As": 43.9}}, "ground_state": {"method": "r²SCAN+rVV10", "program": "our DFT code", "energy_above_hull_meV_per_atom": 0, "magnetic_order": "none"}, "run_times": {"this_property": ["Our DFT code, r²SCAN+rVV10 single point with Bader charges (12 atoms, 120 k-points): 33 s on 4 vCPUs (Intel Xeon)."]}}